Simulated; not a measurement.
{"formula": "Ag3SeF8", "space_group": "C222", "property": "Bader charges", "method": {"name": "r²SCAN, with Bader's analysis of the density", "program": "our DFT code", "known_error": "In our tests on over 100 crystals, our DFT code's and VASP's mean charges of an element differed by 0.01 e in the median, and by about 0.3 e at most, in perchlorates, where our DFT code's match a calculation with all the electrons."}, "notes": ["Sites are numbered by element in the order of the structure's list, and are given only where an element's atoms differ by 0.05 e or more.", "A Bader charge is not an oxidation state: in a salt it's usually smaller, and in an alloy it also counts how the atoms share the space.", "Our own script averages the atoms' charges, and gives any maximum of the density on a bond between two like atoms of a non-metal or metalloid to those atoms.", "Electrons between the atoms, as in an electride, count as an atom's unless the density has a maximum there.", "The remaining notes are on the crystal's structure and ground state.", "Without a U, r²SCAN can turn an insulating oxide or halide with moments into a metal.", "r²SCAN can give a metal moments that are too large, or that the real one lacks, and can choose the wrong order."], "caution": "The crystal's structure or ground state is in some doubt; see the notes after the results.", "structure": {"cell": {"a": 5.577, "b": 10.938, "c": 6.91}, "sites": [["Ag", "2a", 0, 0, 0], ["Ag", "4k", 0.25, 0.25, 0.7607], ["Se", "2d", 0, 0, 0.5], ["F", "4g", 0, 0.1954, 0], ["F", "4h", 0, 0.1817, 0.5], ["F", "8l", 0.2373, 0.0118, 0.7028]], "relaxed_in": "r²SCAN", "starting_structure": "a calculated one from the Alexandria database"}, "values": {"mean_charges_e": {"Ag": 0.98, "Se": 2.31, "F": -0.66}, "charges_of_unlike_sites_e": {"Ag1": 1.02, "Ag2": 0.96}, "mean_basin_volumes_Å3": {"Ag": 19.9, "Se": 9.7, "F": 15.4}}, "ground_state": {"method": "r²SCAN", "program": "our DFT code", "energy_above_hull_meV_per_atom": 112, "magnetic_order": "antiferromagnetic", "kind_of_order_is_decided_in_this_method": false}, "notes_on_the_results": {"notes": ["The basins leave out 9% of the cell, where the density is under 0.001 electrons per bohr³.", "The remaining notes are on the crystal's structure and ground state.", "The magnetic order is undecided, since the lowest states are too close to rank with confidence.", "The ground state's Fermi level lies about 0.2 eV below a gap of about 2.8 eV, with 2 holes between them for every 24 atoms."]}, "run_times": {"this_property": ["Our DFT code, r²SCAN single point with Bader charges (24 atoms, 240 k-points, spin-polarised): 1.7 min on 16 vCPUs (AMD EPYC)."]}}